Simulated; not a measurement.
{"formula": "Hg2ReO5", "space_group": "P-1", "property": "spin–orbit splittings at the band edges", "method": {"name": "r²SCAN with spin–orbit coupling", "program": "dft", "known_error": "In our tests on 11 semiconductors with no atom heavier than tellurium, r²SCAN's split-off energies were typically 5% under the measured ones (in Carrier and Wei, arXiv:cond-mat/0403409), while its gaps are usually too narrow, and its spin splittings have had only one test against measurement (Sakano et al., arXiv:1205.3005)."}, "notes": ["The bands, and so the gap, were made self-consistent with spin–orbit coupling, with no atom moved.", "The crystal has an inversion, which with time reversal keeps every level twofold, so no band's spins are split.", "Coordinates of k are in the reciprocal axes of the conventional cell.", "The remaining notes are on the crystal's structure and ground state.", "The gap in r²SCAN+rVV10 is typically 20 to 30% too narrow, by our tests."], "values": {"r²SCAN_gap_without_the_coupling_eV": 1.71, "r²SCAN_gap_with_the_coupling_eV": 1.71, "valence_top_at": "zone-boundary point k = (0.5, −0.5, 0.5)", "conduction_bottom_at": "zone-boundary point k = (0, 0, 0.5)", "valence_spin_splitting_meV": 0, "valence_spin_splitting_coefficient_α_eV_Å": 0, "conduction_spin_splitting_meV": 0, "conduction_spin_splitting_coefficient_α_eV_Å": 0}, "structure": {"cell": {"a": 7.762, "b": 8.936, "c": 8.973, "alpha": 113.8, "beta": 90.5, "gamma": 101.75}, "sites": [["Hg", "1a", 0, 0, 0], ["Hg", "1e", 0.5, 0.5, 0], ["Hg", "2i", 0.1239, 0.0669, 0.3891], ["Hg", "2i", 0.1485, 0.6868, 0.0304], ["Hg", "2i", 0.1986, 0.3024, 0.6745], ["Re", "2i", 0.2215, 0.5007, 0.3579], ["Re", "2i", 0.4085, 0.9626, 0.7668], ["O", "2i", 0.0257, 0.8777, 0.1469], ["O", "2i", 0.113, 0.6175, 0.2905], ["O", "2i", 0.1225, 0.2897, 0.2482], ["O", "2i", 0.207, 0.5526, 0.5639], ["O", "2i", 0.2434, 0.4754, 0.9282], ["O", "2i", 0.247, 0.9118, 0.6106], ["O", "2i", 0.3113, 0.9271, 0.9273], ["O", "2i", 0.4399, 0.5373, 0.3193], ["O", "2i", 0.4378, 0.1573, 0.3049], ["O", "2i", 0.4898, 0.8259, 0.1696]], "relaxed_in": "r²SCAN+rVV10", "starting_structure": "a calculated one from the Materials Project"}, "ground_state": {"method": "r²SCAN+rVV10", "program": "dft", "energy_above_hull_meV_per_atom": 6, "magnetic_order": "none"}, "notes_on_the_results": {"notes": ["Without the coupling, neither edge is a threefold level that lies clear of the other bands, so no split-off energy is given."]}, "run_times": {"this_property": ["r²SCAN single point, 2 runs (32 atoms): 11 s (18 k-points) and 30 s (80 k-points) on 16 vCPUs (AMD EPYC).", "r²SCAN single point with band energies, 2 runs (32 atoms, 18 k-points): 15 s (bands at 29 k-points) and 34 s (bands at 107 k-points) on 16 vCPUs (AMD EPYC).", "r²SCAN+SOC single point with band energies (32 atoms, 18 k-points, with a search for the band edges over many further k-points): 36 s on 16 vCPUs (AMD EPYC).", "Together these used 34 vCPU-minutes."]}}